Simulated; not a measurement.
{"formula": "VRu2Rh", "space_group": "P4/mmm", "property": "plasma frequency and Fermi velocity", "method": {"name": "r²SCAN", "program": "The DFT code and BoltzTraP2 26.3.1", "known_error": "In our tests on 28 metals, its plasma frequencies missed the measured ones by 13% in the median and were mostly too high, most of all in the magnets Fe and FeSn, at 1.7 and 2.6 times the measured."}, "notes": ["BoltzTraP2 interpolated the bands from 336 irreducible k-points. The sums over the Fermi surface are at 300 K, without spin–orbit coupling. The plasma frequency is Drude's, unscreened. All electrons are taken to have one mean free path λ, which isn't calculated. Correlations that make electrons heavier are left out."], "values": {"plasma_frequency_eV": 6.98, "rms_fermi_velocity_1e5_m_per_s": 5.2, "resistivity_times_mean_free_path_1e-16_ohm_m2": 5.7, "lowest_plasma_frequency_eV": 6.96, "highest_plasma_frequency_eV": 6.99, "resistivity_times_mean_free_path_along_best_axis_1e-16_ohm_m2": 5.69, "resistivity_times_mean_free_path_along_worst_axis_1e-16_ohm_m2": 5.73}, "structure": {"cell": {"a": 3.762, "c": 3.795}, "sites": [["V", "1a", 0, 0, 0], ["Ru", "2e", 0, 0.5, 0.5], ["Rh", "1c", 0.5, 0.5, 0]], "relaxed_in": "r²SCAN", "starting_structure": "a calculated one from the Alexandria database"}, "ground_state": {"method": "r²SCAN", "program": "dft", "energy_above_hull_meV_per_atom": 63, "magnetic_order": "none"}, "notes_on_the_results": {"notes": ["The plasma frequency is 6.99 eV in the ab plane and 6.96 along c, with a root mean square of 6.98. On their own k-mesh, these sums have 0.93 states per eV and atom at the Fermi level.", "The resistivity times λ is 5.69 × 10⁻¹⁶ Ω m² in the ab plane and 5.73 along c, with a harmonic mean of 5.70."]}, "run_times": {"this_property": ["r²SCAN single point with band energies, 3 runs (4 atoms, 864 k-points): from 10 s (bands at 135 k-points) to 15 s (bands at 320 k-points) on 4 vCPUs (AMD EPYC), summing to 38 s.", "BoltzTraP2, band interpolation and Boltzmann transport, 2 runs (4 atoms, 7 bands): 12 s (135 irreducible k-points) and 15 s (336 irreducible k-points) on 4 vCPUs (AMD EPYC).", "Together these used 4.3 vCPU-minutes."]}}